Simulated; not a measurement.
{"formula": "GeAsP", "space_group": "P2_1", "property": "Bader charges", "method": {"name": "r²SCAN+rVV10, with Bader's analysis of the density", "program": "our DFT code", "known_error": "In our tests on over 100 crystals, our DFT code's and VASP's mean charges of an element differed by 0.01 e in the median, and by about 0.3 e at most, in perchlorates, where our DFT code's match a calculation with all the electrons."}, "notes": ["A Bader charge is not an oxidation state: in a salt it's usually smaller, and in an alloy it also counts how the atoms share the space.", "Our own script averages the atoms' charges, and gives any maximum of the density on a bond between two like atoms of a non-metal or metalloid to those atoms."], "caution": "The crystal's structure or ground state is in some doubt; see the notes after the results.", "structure": {"cell": {"a": 5.103, "b": 5.104, "c": 5.177, "beta": 89.97}, "sites": [["Ge", "2a", 0.2452, 0, 0.0001], ["As", "2a", 0.4068, 0.6559, 0.2918], ["P", "2a", 0.0837, 0.3329, 0.2686]], "relaxed_in": "r²SCAN+rVV10", "starting_structure": "a calculated one from the Alexandria database"}, "values": {"mean_charges_e": {"Ge": 0.54, "As": -0.12, "P": -0.42}, "mean_basin_volumes_Å3": {"Ge": 18.2, "As": 24.9, "P": 24.3}}, "ground_state": {"method": "r²SCAN+rVV10", "program": "our DFT code", "energy_above_hull_meV_per_atom": 23, "magnetic_order": "none"}, "notes_on_the_results": {"notes": ["The remaining notes are on the crystal's structure and ground state.", "At its size, the gap in r²SCAN+rVV10 is typically 20 to 40% too narrow, by our tests, and can be under half the real one."]}, "run_times": {"this_property": ["Our DFT code, r²SCAN+rVV10 single point with Bader charges (6 atoms, 250 k-points): 27 s on 4 vCPUs (AMD EPYC)."]}}